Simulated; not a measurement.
{"formula": "Ti4CN3", "space_group": "Pm-3m", "property": "dilute substitutional solute", "of": {"solute": "Al"}, "method": {"name": "r²SCAN supercell, relaxed in a fixed cell and corrected for its strain", "program": "dft", "known_error": "In pure non-magnetic metals, plain r²SCAN missed 22 measured heats of solution by 0.13 eV on average and up to 0.5, 32 changes of volume by 0.6 Å³ and up to 3.8, with transition metals' the worst, and 18 bindings with a vacancy by 0.07 eV and up to 0.2, and all three heats at saturation were 0.3 to 0.7 eV too high; no compound was checked."}, "notes": ["One atom of Al took the place of one of Ti or C or N in a supercell of 72 atoms that repeats every 9.5 Å, and the atoms were relaxed in the fixed cell. Each of four unlike sites was calculated.", "No site between the atoms was calculated. Each relaxation kept its starting symmetry, so a lower form with less would have been missed. Zero-point motion and the entropy of vibrations are left out.", "An element's sites are numbered in the order in which the structure lists them."], "structure": {"cell": {"a": 4.254}, "sites": [["Ti", "1a", 0, 0, 0], ["Ti", "3c", 0, 0.5, 0.5], ["C", "1b", 0.5, 0.5, 0.5], ["N", "3d", 0.5, 0, 0]], "relaxed_in": "r²SCAN", "starting_structure": "an ordered model of a disordered alloy, made by putting other elements into a structure from the Materials Project or the Crystallography Open Database and relaxing it with the learned potential PET-OMat"}, "values": {"replaces": "Ti", "site": ["Ti", "1a", 0, 0, 0], "heat_of_solution_from_its_element_eV": -0.52, "chemical_potential_of_the_replaced_atom_for_that_heat_from_its_element_eV": -2.13, "heat_of_solution_at_saturation_eV": 0.97, "change_of_volume_Å3_per_solute_atom": -1.8}, "ground_state": {"method": "r²SCAN", "program": "dft", "energy_above_hull_meV_per_atom": 5, "magnetic_order": "none"}, "notes_on_the_results": {"notes": ["Its heat of solution on Ti1 is −0.52 eV, counted from fcc Al (space group Fm-3m), so dissolving it gives off heat. That is for the growth of the host that favours the solute most, with a chemical potential, counted from the element at 0 K, of −2.13 eV for Ti, in equilibrium with elemental C and solid Ti₆CN₅ from Alexandria. It would be −0.14 eV on Ti2, 5.66 eV on C and 5.72 eV on N, in the growth that favours each. So those differences aren't site preferences. In a growth in which the host is poorest in Ti, the Al prefers the site of Ti1 to that of C by 7.37 eV. In a growth in which the host is poorest in C, the Al prefers the site of Ti1 to that of C by 4.98 eV. In a growth in which the host is poorest in N, the Al prefers the site of Ti1 to that of C by 4.98 eV. At saturation the heat on Ti1 is 0.97 eV, with chemical potentials, counted from the elements at 0 K, of −0.38 eV for Al and −1.02 eV for Ti, in equilibrium with solid Ti₃CN₂ from Alexandria and solid AlN from the Materials Project. That heat depends on how stable solid Ti₃CN₂ really is, for which only a predicted structure was used. The higher that is, the less dissolves.", "Relaxing moves the nearest atoms: 6 N by 0.06 Å inwards on average. By the cell's stress and the host's bulk modulus, each atom of Al would shrink the crystal by 1.8 Å³, or 19% of a mean atom's volume. No moment was put on the solute."]}, "run_times": {"this_property": ["Choice of a supercell: 2 s on 16 vCPUs (AMD EPYC).", "r²SCAN single point, 11 runs: from 22 s (8 atoms, 1,944 k-points) to 3.0 min (72 atoms, 6×6×6 k-mesh) on 16 vCPUs (AMD EPYC), summing to 11 min.", "r²SCAN relaxation in a fixed cell, 8 runs (72 atoms, 3×3×3 k-mesh): from 18 s (4 steps) to 51 s (7 steps) on 16 vCPUs (AMD EPYC), summing to 4.5 min.", "Together these used 4.2 vCPU-hours.", "Its runs, timed or not, include those on the perfect crystal, but not any shared ones behind its elements' energies and its competing phases."]}}